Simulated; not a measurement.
{"formula": "BiCuO2", "space_group": "P2_1/m", "property": "surface energy and band edges", "of": {"face": "(0 1 0)", "termination": "BiCuO2, with BiCuO2 at 1.78 Å beneath it as cut"}, "method": {"name": "r²SCAN+rVV10 on a slab, with HSE06 for the band edges that are marked so", "program": "dft", "known_error": "In our tests on ten faces, ionisation energies were on average 0.4 eV off in HSE06 and 0.8 in r²SCAN, and up to 1.1 and 1.7 too low (MgO), and seven faces' affinities 0.3 and 0.4 eV off on average, and up to 0.9 and 1.2; the surface energy is untested."}, "notes": ["Layers, chains or molecules can stay where the learned potential left them, with forces under the limit, so the outer atoms' moves are unsure.", "The slab is bare and stoichiometric. A learned potential (PET-OMat) chose its cut and starting positions, from which r²SCAN+rVV10 relaxed it, with its middle held. A reconstruction may have been missed.", "The remaining notes are on the crystal's structure and ground state.", "r²SCAN binds monovalent Cu in oxides too weakly against divalent Cu and the metal, by about 0.1 eV for each Cu atom in our test against measurement. So it makes Cu₂O unstable against CuO and Cu, though the real one is stable.", "r²SCAN+rVV10 puts Cu's and Ag's filled d levels too high, so such a compound's gap is typically 0.8 to 1.5 eV too narrow, and can close."], "caution": "The crystal's structure or ground state is in some doubt; see the notes after the results.", "structure": {"cell": {"a": 6.019, "b": 3.559, "c": 6.624, "beta": 117.71}, "sites": [["Bi", "2e", 0.0864, 0.25, 0.2723], ["Cu", "2e", 0.4667, 0.25, 0.8393], ["O", "2e", 0.1248, 0.25, 0.6964], ["O", "2e", 0.7994, 0.25, 0.9205]], "relaxed_in": "r²SCAN+rVV10", "starting_structure": "a calculated one from the Materials Project", "slab": {"atoms": 40, "thickness_A": 17.8, "surface_cell": {"a": 6.02, "b": 6.62, "gamma": 117.7}}}, "values": {"surface_energy_J_per_m2": 0.69, "ionisation_energy_eV": 4.68, "electron_affinity_eV": 3.7, "ionisation_energy_hse06_eV": 5.23, "electron_affinity_hse06_eV": 3.4, "gap_at_face_eV": 0.98, "tensile_surface_stress_averaged_over_directions_N_per_m": 0.0, "outer_atoms_move_out_from_slab_middle_A": {"Bi": -0.13, "Cu": -0.19, "O": {"least": -0.23, "greatest": 0.02}}}, "ground_state": {"method": "r²SCAN+rVV10", "program": "dft", "energy_above_hull_meV_per_atom": 63, "magnetic_order": "none"}, "notes_on_the_results": {"notes": ["The cut breaks 11.3 Bi–O (2.25 to 2.47 Å) bonds per nm², besides 2.8 Cu–Cu (2.66 Å) contacts, for the two new faces together.", "The values leave out spin–orbit coupling, which takes the crystal's gap from 0.98 to 0.91 eV, and can move both band edges.", "The remaining notes are on the crystal's structure and ground state.", "Learned potentials relaxed some other structures of this formula and put them higher, and DFT didn't calculate them, so one may still be lower."]}, "run_times": {"this_property": ["The learned potential PET-OMat, first guess at the structure, which DFT may not use (8 atoms): 12 s on 4 vCPUs (AMD EPYC).", "The learned potential PET-OMat, screening and relaxations of candidate slabs, 3 runs (at most 128 atoms): from 38 s (1 face) to 3.3 min (12 faces) on 16 vCPUs (AMD EPYC), summing to 4.9 min.", "r²SCAN+rVV10 relaxation in a fixed cell, 6 runs (cell with vacuum): from 9 s (32 atoms, 15 k-points, 2 steps) to 46 s (64 atoms, 9 k-points, 6 steps) on 16 vCPUs (AMD EPYC), summing to 2.1 min.", "r²SCAN+rVV10 single point, 7 runs (cell with vacuum): from 12 s (24 atoms, 24 k-points) to 25 s (64 atoms, 9 k-points) on 16 vCPUs (AMD EPYC), summing to 1.9 min.", "r²SCAN+rVV10 single point, 5 runs: from 8 s (8 atoms, 120 k-points) to 17 s (24 atoms, 8 k-points, cell with vacuum) on 4 vCPUs (AMD EPYC), summing to 57 s.", "r²SCAN+rVV10 single point with band energies, 3 runs (cell with vacuum): from 27 s (40 atoms, 16 k-points, bands at 20 k-points) to 50 s (64 atoms, 9 k-points, bands at 20 k-points) on 16 vCPUs (AMD EPYC), summing to 1.8 min.", "r²SCAN+rVV10 single point with band energies, 2 runs (8 atoms, bands at 1 k-point): 7 s (60 k-points) and 10 s (128 k-points) on 4 vCPUs (AMD EPYC).", "HSE06 single point with band energies (8 atoms, 128 k-points, bands at 2 k-points): 21 s on 16 vCPUs (AMD EPYC).", "HSE06 single point, 3 runs (cell with vacuum): from 23 s (24 atoms, 4 k-points) to 59 s (40 atoms, 4 k-points) on 16 vCPUs (AMD EPYC), summing to 2.0 min.", "Together these used 3.6 vCPU-hours.", "These runs were for 3 cuts of its faces together."]}}